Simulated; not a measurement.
{"material": "Ge/Zn₀.₉₃₇₅Mg₀.₀₆₂₅S₀.₁₈₇₅Se₀.₈₁₂₅ on Ge(110)", "family": "junctions between semiconductors of different families", "design": {"substrate": "Ge", "face": "110", "first": "Ge", "second": "Zn0.9375Mg0.0625S0.1875Se0.8125"}, "junction": "Ge/Zn₀.₉₃₇₅Mg₀.₀₆₂₅S₀.₁₈₇₅Se₀.₈₁₂₅ on Ge(110)", "substrate": "Ge", "face": "110", "method": "VASP. Each layer is strained to the substrate's lattice and relaxed in r²SCAN+rVV10. Its band edges are HSE06's, plus the shift that spin–orbit coupling gives the valence edge in r²SCAN. A superlattice of the two, relaxed in r²SCAN, lines them up. An alloy's conduction edge is the centre of its lowest unfolded valley. Its valence edge comes from the centre of its cell's three top levels, split again by the standard three-band formula, with its parents' calculated splitting under this strain and the cell's own strength of spin–orbit coupling.", "check_against_measurements": {"summary": "Against 14 measured junctions between families, the barrier for holes missed by 0.38 eV on average and by up to 0.75. Ten have germanium or its tin alloy as one side, six of them from one laboratory, and all ten steps came out too large in size. Only two join a III–V to a II–VI, and both came out about 0.2 eV too small. The other two, with silicon and copper chloride, came out 0.6 eV too small, and silicon-rich layers were left out of these rules after that was seen. Ten were measured on (001), where the offset depends on the interface's make-up, and all were calculated on (110). Barriers for electrons missed by 0.34 on average, their changes were no better than predicting none, and the gaps weren't scored.", "properties": {"barrier for holes": {"bar": "missed, with values 0.38 eV off on average against a bar of 0.34, though its error in a change is 0.17 where predicting no change has 0.49", "least_change_taken_as_resolved": "0.65 eV"}}, "failed": {"barrier for electrons": "an error in a change of 0.34 eV, against a bar of 0.17 and 0.33 for predicting no change"}}, "limits": "The atoms are at rest and the interfaces abrupt. Each layer is taken as coherent and uniform, whether or not it could be grown so. This method's gaps are mostly too small, by up to about 0.3 eV in cubic III–V compounds, 0.5 in cubic II–VI ones and 0.9 in ZnO, so it can close a narrow gap that is really open. Real interfaces between families mix and dope each other, which is left out. Against the centre of the top levels in cells of 256 atoms, in r²SCAN without spin–orbit coupling, an alloy's valence edge was mostly within 0.04 eV, but up to 0.12 too low in alloys of very unlike anions, whose highest, partly localised level lay up to 0.18 above it. The small cell also mixes the valleys, so the conduction edge can lie 0.3 eV above the cell's lowest level, and is then uncertain by about 0.1.", "definition": "A barrier is the step in energy that a carrier meets in passing from the first layer into the second, as the mean of the superlattice's two interfaces. For electrons it is the second layer's conduction edge less the first's, and for holes the first layer's valence edge less the second's.", "barriers_eV": {"HSE06": {"electrons": 0.047, "holes": 1.674}, "HSE06 with spin–orbit coupling": {"electrons": 0.047, "holes": 1.68}}, "alignment_as_calculated": "of type I, with both carriers in the first layer, though its smaller barrier is near enough to zero for the method's error to change the type", "first_layer": {"material": "Ge", "cell": "four atoms", "unstrained_a_by_Vegards_law_A": 5.65, "mean_strain_in_plane_percent": 0.0, "strain_along_growth_axis_percent": -0.0, "mean_tensile_stress_in_plane_GPa": -0.1, "mean_bond_lengths_A": {"Ge–Ge": 2.447}, "band_gap_eV": {"HSE06": 0.812, "HSE06 with spin–orbit coupling": 0.716}, "HSE06_valleys_above_conduction_edge_eV": {"L": [-0.0, -0.0, 0.0, 0.0], "Γ": [0.09], "Δ": [0.24, 0.24, 0.24], "X": [0.44, 0.44, 0.44]}, "r2SCAN_splitting_of_top_two_valence_bands_eV": 0.0, "structure_before_relaxing": {"cell_A": [[3.995, 0.0, 0.0], [0.0, 5.65, 0.0], [0.0, 0.0, 3.995]], "symbols": ["Ge", "Ge", "Ge", "Ge"], "positions_A": [[0.0, 0.0, 0.999], [0.0, 1.412, 2.996], [1.998, 2.825, 2.996], [1.998, 4.238, 0.999]]}, "structure_after_relaxing": {"cell_A": [[3.995, 0.0, 0.0], [0.0, 5.65, 0.0], [0.0, 0.0, 3.995]], "symbols": ["Ge", "Ge", "Ge", "Ge"], "positions_A": [[0.0, 0.0, 0.999], [0.0, 1.412, 2.996], [1.998, 2.825, 2.996], [1.998, 4.238, 0.999]]}}, "second_layer": {"material": "Zn0.9375Mg0.0625S0.1875Se0.8125", "cell": "one special quasirandom structure of 32 atoms", "unstrained_a_by_Vegards_law_A": 5.613, "mean_strain_in_plane_percent": 0.66, "strain_along_growth_axis_percent": -0.52, "mean_tensile_stress_in_plane_GPa": 0.8, "mean_bond_lengths_A": {"Mg–S": 2.438, "Mg–Se": 2.538, "Zn–S": 2.355, "Zn–Se": 2.45}, "band_gap_eV": {"HSE06": 2.534, "HSE06 with spin–orbit coupling": 2.443}, "HSE06_valleys_above_conduction_edge_eV": {"Γ": [0.0], "L": [1.19, 1.21, 1.28, 1.29], "X": [1.32, 1.32, 1.32], "Δ": [1.43, 1.45, 1.44]}, "splitting_of_top_two_valence_bands_from_its_parents_under_this_strain_eV": 0.047, "small_cells_own_highest_level_above_the_valence_edge_eV": 0.005, "structure_before_relaxing": {"cell_A": [[7.99, 0.0, 0.0], [0.0, 11.3, 0.0], [0.0, 0.0, 7.907]], "symbols": ["Zn", "S", "Zn", "Se", "Zn", "Se", "Zn", "Se", "Zn", "S", "Zn", "Se", "Zn", "Se", "Zn", "Se", "Zn", "Se", "Zn", "Se", "Mg", "Se", "Zn", "Se", "Zn", "Se", "Zn", "Se", "Zn", "Se", "Zn", "S"], "positions_A": [[0.0, 0.0, 0.988], [0.0, 1.412, 2.965], [1.998, 2.825, 2.965], [1.998, 4.238, 0.988], [0.0, 0.0, 4.942], [0.0, 1.412, 6.918], [1.998, 2.825, 6.918], [1.998, 4.238, 4.942], [0.0, 5.65, 0.988], [0.0, 7.062, 2.965], [1.998, 8.475, 2.965], [1.998, 9.888, 0.988], [0.0, 5.65, 4.942], [0.0, 7.062, 6.918], [1.998, 8.475, 6.918], [1.998, 9.888, 4.942], [3.995, 0.0, 0.988], [3.995, 1.412, 2.965], [5.993, 2.825, 2.965], [5.993, 4.238, 0.988], [3.995, 0.0, 4.942], [3.995, 1.412, 6.918], [5.993, 2.825, 6.918], [5.993, 4.238, 4.942], [3.995, 5.65, 0.988], [3.995, 7.062, 2.965], [5.993, 8.475, 2.965], [5.993, 9.888, 0.988], [3.995, 5.65, 4.942], [3.995, 7.062, 6.918], [5.993, 8.475, 6.918], [5.993, 9.888, 4.942]]}, "structure_after_relaxing": {"cell_A": [[7.99, 0.0, 0.0], [0.0, 11.3, 0.0], [0.0, 0.0, 7.897]], "symbols": ["Zn", "S", "Zn", "Se", "Zn", "Se", "Zn", "Se", "Zn", "S", "Zn", "Se", "Zn", "Se", "Zn", "Se", "Zn", "Se", "Zn", "Se", "Mg", "Se", "Zn", "Se", "Zn", "Se", "Zn", "Se", "Zn", "Se", "Zn", "S"], "positions_A": [[-0.01, 0.047, 1.048], [-0.012, 1.4, 2.973], [1.918, 2.771, 2.96], [1.97, 4.259, 1.01], [-0.048, -0.01, 4.871], [-0.011, 1.396, 6.895], [1.972, 2.836, 6.915], [1.972, 4.246, 4.916], [-0.01, 5.706, 1.052], [-0.011, 7.066, 2.962], [1.92, 8.403, 2.949], [1.974, 9.896, 1.006], [-0.004, 5.698, 4.873], [-0.012, 7.061, 6.911], [1.973, 8.471, 6.916], [1.929, 9.849, 4.91], [3.994, -0.007, 1.003], [3.998, 1.458, 2.937], [6.064, 2.779, 2.954], [6.017, 4.258, 1.011], [4.079, -0.093, 4.933], [4.0, 1.456, 6.947], [6.014, 2.85, 6.922], [6.011, 4.246, 4.915], [4.002, 5.647, 0.997], [4.005, 7.093, 2.966], [6.071, 8.451, 3.002], [6.007, 9.89, 1.004], [3.991, 5.636, 4.923], [4.008, 7.089, 6.901], [6.021, 8.52, 6.857], [6.091, 9.83, 4.908]]}}, "superlattice_before_relaxing": {"cell_A": [[7.99, 0.0, 0.0], [0.0, 11.3, 0.0], [0.0, 0.0, 31.774]], "symbols": ["Ge", "Ge", "Ge", "Ge", "Ge", "Ge", "Ge", "Ge", "Ge", "Ge", "Ge", "Ge", "Ge", "Ge", "Ge", "Ge", "Ge", "Ge", "Ge", "Ge", "Ge", "Ge", "Ge", "Ge", "Ge", "Ge", "Ge", "Ge", "Ge", "Ge", "Ge", "Ge", "Ge", "Ge", "Ge", "Ge", "Ge", "Ge", "Ge", "Ge", "Ge", "Ge", "Ge", "Ge", "Ge", "Ge", "Ge", "Ge", "Ge", "Ge", "Ge", "Ge", "Ge", "Ge", "Ge", "Ge", "Ge", "Ge", "Ge", "Ge", "Ge", "Ge", "Ge", "Ge", "Zn", "S", "Zn", "Se", "Zn", "Se", "Zn", "Se", "Zn", "S", "Zn", "Se", "Zn", "Se", "Zn", "Se", "Zn", "Se", "Zn", "Se", "Mg", "Se", "Zn", "Se", "Zn", "Se", "Zn", "Se", "Zn", "Se", "Zn", "S", "Zn", "S", "Zn", "Se", "Zn", "Se", "Zn", "Se", "Zn", "S", "Zn", "Se", "Zn", "Se", "Zn", "Se", "Zn", "Se", "Zn", "Se", "Mg", "Se", "Zn", "Se", "Zn", "Se", "Zn", "Se", "Zn", "Se", "Zn", "S"], "positions_A": [[7.99, 0.0, 0.999], [7.99, 1.412, 2.996], [1.998, 2.825, 2.996], [1.998, 4.238, 0.999], [7.99, 0.0, 4.994], [7.99, 1.412, 6.992], [1.998, 2.825, 6.992], [1.998, 4.238, 4.994], [7.99, 0.0, 8.989], [7.99, 1.412, 10.987], [1.998, 2.825, 10.987], [1.998, 4.238, 8.989], [7.99, 0.0, 12.984], [7.99, 1.412, 14.982], [1.998, 2.825, 14.982], [1.998, 4.238, 12.984], [7.99, 5.65, 0.999], [7.99, 7.062, 2.996], [1.998, 8.475, 2.996], [1.998, 9.888, 0.999], [7.99, 5.65, 4.994], [7.99, 7.062, 6.992], [1.998, 8.475, 6.992], [1.998, 9.888, 4.994], [7.99, 5.65, 8.989], [7.99, 7.062, 10.987], [1.998, 8.475, 10.987], [1.998, 9.888, 8.989], [7.99, 5.65, 12.984], [7.99, 7.062, 14.982], [1.998, 8.475, 14.982], [1.998, 9.888, 12.984], [3.995, 0.0, 0.999], [3.995, 1.412, 2.996], [5.993, 2.825, 2.996], [5.993, 4.238, 0.999], [3.995, 0.0, 4.994], [3.995, 1.412, 6.992], [5.993, 2.825, 6.992], [5.993, 4.238, 4.994], [3.995, 0.0, 8.989], [3.995, 1.412, 10.987], [5.993, 2.825, 10.987], [5.993, 4.238, 8.989], [3.995, 0.0, 12.984], [3.995, 1.412, 14.982], [5.993, 2.825, 14.982], [5.993, 4.238, 12.984], [3.995, 5.65, 0.999], [3.995, 7.062, 2.996], [5.993, 8.475, 2.996], [5.993, 9.888, 0.999], [3.995, 5.65, 4.994], [3.995, 7.062, 6.992], [5.993, 8.475, 6.992], [5.993, 9.888, 4.994], [3.995, 5.65, 8.989], [3.995, 7.062, 10.987], [5.993, 8.475, 10.987], [5.993, 9.888, 8.989], [3.995, 5.65, 12.984], [3.995, 7.062, 14.982], [5.993, 8.475, 14.982], [5.993, 9.888, 12.984], [7.98, 0.047, 17.029], [7.979, 1.4, 18.954], [1.918, 2.771, 18.941], [1.97, 4.259, 16.99], [7.942, 11.29, 20.851], [7.979, 1.396, 22.876], [1.972, 2.836, 22.895], [1.972, 4.246, 20.897], [7.98, 5.706, 17.032], [7.979, 7.066, 18.942], [1.92, 8.403, 18.929], [1.974, 9.896, 16.987], [7.987, 5.698, 20.854], [7.979, 7.061, 22.892], [1.973, 8.471, 22.896], [1.929, 9.849, 20.891], [3.994, 11.293, 16.984], [3.998, 1.458, 18.918], [6.064, 2.779, 18.934], [6.017, 4.258, 16.992], [4.079, 11.207, 20.914], [4.0, 1.456, 22.928], [6.014, 2.85, 22.902], [6.011, 4.246, 20.896], [4.002, 5.647, 16.977], [4.005, 7.093, 18.947], [6.071, 8.451, 18.982], [6.007, 9.89, 16.985], [3.991, 5.636, 20.904], [4.008, 7.089, 22.882], [6.021, 8.52, 22.838], [6.091, 9.83, 20.888], [7.98, 0.047, 24.926], [7.979, 1.4, 26.85], [1.918, 2.771, 26.838], [1.97, 4.259, 24.887], [7.942, 11.29, 28.748], [7.979, 1.396, 30.773], [1.972, 2.836, 30.792], [1.972, 4.246, 28.793], [7.98, 5.706, 24.929], [7.979, 7.066, 26.839], [1.92, 8.403, 26.826], [1.974, 9.896, 24.884], [7.987, 5.698, 28.751], [7.979, 7.061, 30.789], [1.973, 8.471, 30.793], [1.929, 9.849, 28.788], [3.994, 11.293, 24.881], [3.998, 1.458, 26.815], [6.064, 2.779, 26.831], [6.017, 4.258, 24.889], [4.079, 11.207, 28.811], [4.0, 1.456, 30.824], [6.014, 2.85, 30.799], [6.011, 4.246, 28.792], [4.002, 5.647, 24.874], [4.005, 7.093, 26.844], [6.071, 8.451, 26.879], [6.007, 9.89, 24.881], [3.991, 5.636, 28.801], [4.008, 7.089, 30.778], [6.021, 8.52, 30.735], [6.091, 9.83, 28.785]]}, "superlattice_after_relaxing": {"cell_A": [[7.99, 0.0, 0.0], [0.0, 11.3, 0.0], [0.0, 0.0, 31.774]], "symbols": ["Ge", "Ge", "Ge", "Ge", "Ge", "Ge", "Ge", "Ge", "Ge", "Ge", "Ge", "Ge", "Ge", "Ge", "Ge", "Ge", "Ge", "Ge", "Ge", "Ge", "Ge", "Ge", "Ge", "Ge", "Ge", "Ge", "Ge", "Ge", "Ge", "Ge", "Ge", "Ge", "Ge", "Ge", "Ge", "Ge", "Ge", "Ge", "Ge", "Ge", "Ge", "Ge", "Ge", "Ge", "Ge", "Ge", "Ge", "Ge", "Ge", "Ge", "Ge", "Ge", "Ge", "Ge", "Ge", "Ge", "Ge", "Ge", "Ge", "Ge", "Ge", "Ge", "Ge", "Ge", "Zn", "S", "Zn", "Se", "Zn", "Se", "Zn", "Se", "Zn", "S", "Zn", "Se", "Zn", "Se", "Zn", "Se", "Zn", "Se", "Zn", "Se", "Mg", "Se", "Zn", "Se", "Zn", "Se", "Zn", "Se", "Zn", "Se", "Zn", "S", "Zn", "S", "Zn", "Se", "Zn", "Se", "Zn", "Se", "Zn", "S", "Zn", "Se", "Zn", "Se", "Zn", "Se", "Zn", "Se", "Zn", "Se", "Mg", "Se", "Zn", "Se", "Zn", "Se", "Zn", "Se", "Zn", "Se", "Zn", "S"], "positions_A": [[7.991, 0.033, 1.093], [7.994, 1.597, 2.986], [2.001, 3.011, 3.01], [1.996, 4.299, 0.937], [7.994, 0.16, 4.979], [7.993, 1.573, 6.983], [2.0, 2.986, 7.008], [2.0, 4.399, 5.015], [7.993, 0.161, 8.983], [7.992, 1.569, 10.983], [1.999, 2.983, 11.002], [1.999, 4.399, 9.004], [7.991, 0.172, 12.988], [7.99, 1.464, 15.06], [1.994, 2.862, 14.888], [2.0, 4.418, 12.993], [7.99, 5.691, 1.108], [7.994, 7.251, 2.996], [2.002, 8.66, 3.015], [2.005, 9.943, 0.942], [7.993, 5.812, 4.986], [7.993, 7.225, 6.986], [2.0, 8.636, 7.009], [2.001, 10.049, 5.018], [7.993, 5.813, 8.983], [7.991, 7.22, 10.982], [1.999, 8.632, 11.0], [1.999, 10.048, 9.004], [7.989, 5.824, 12.986], [7.991, 7.117, 15.055], [1.995, 8.512, 14.882], [2.002, 10.067, 12.989], [3.997, 0.046, 1.125], [3.997, 1.598, 3.014], [5.995, 3.007, 3.016], [5.998, 4.299, 0.949], [3.999, 0.161, 4.996], [3.999, 1.575, 6.989], [5.997, 2.987, 7.009], [5.997, 4.399, 5.016], [3.998, 0.159, 8.98], [3.997, 1.573, 10.968], [5.995, 2.983, 11.0], [5.997, 4.399, 9.004], [3.995, 0.184, 12.968], [3.993, 1.458, 15.041], [5.994, 2.857, 14.879], [5.99, 4.417, 12.989], [3.999, 5.694, 1.092], [3.995, 7.244, 2.991], [5.993, 8.655, 2.995], [5.988, 9.946, 0.923], [3.999, 5.809, 4.983], [3.999, 7.224, 6.982], [5.997, 8.637, 7.003], [5.996, 10.047, 5.004], [3.998, 5.81, 8.978], [3.997, 7.221, 10.972], [5.995, 8.633, 11.004], [5.996, 10.048, 9.003], [3.996, 5.833, 12.977], [3.992, 7.109, 15.056], [5.993, 8.508, 14.896], [5.989, 10.067, 12.998], [7.979, 0.024, 16.976], [7.976, 1.24, 19.005], [1.918, 2.59, 18.951], [1.973, 4.143, 17.019], [7.936, 11.127, 20.882], [7.978, 1.245, 22.889], [1.972, 2.681, 22.884], [1.971, 4.09, 20.887], [7.984, 5.675, 16.966], [7.976, 6.901, 18.984], [1.916, 8.224, 18.932], [1.972, 9.789, 17.012], [7.984, 5.534, 20.88], [7.978, 6.907, 22.902], [1.973, 8.313, 22.885], [1.926, 9.694, 20.878], [3.991, 11.251, 16.898], [3.999, 1.294, 18.942], [6.065, 2.605, 18.935], [6.015, 4.145, 17.003], [4.071, 11.046, 20.929], [3.997, 1.297, 22.933], [6.01, 2.69, 22.885], [6.007, 4.091, 20.883], [3.998, 5.604, 16.924], [4.006, 6.934, 18.987], [6.072, 8.277, 19.008], [6.007, 9.79, 17.035], [3.987, 5.477, 20.929], [4.005, 6.932, 22.896], [6.018, 8.359, 22.835], [6.082, 9.678, 20.895], [7.975, -0.114, 24.925], [7.977, 1.247, 26.84], [1.918, 2.612, 26.805], [1.973, 4.105, 24.867], [7.941, 11.118, 28.72], [7.98, 1.303, 30.721], [1.971, 2.81, 30.842], [1.966, 4.088, 28.745], [7.98, 5.544, 24.928], [7.977, 6.911, 26.83], [1.917, 8.244, 26.798], [1.971, 9.741, 24.865], [7.983, 5.53, 28.73], [7.981, 6.972, 30.749], [1.98, 8.44, 30.853], [1.926, 9.69, 28.746], [3.987, 11.139, 24.888], [3.997, 1.299, 26.827], [6.063, 2.621, 26.8], [6.016, 4.101, 24.866], [4.074, 11.03, 28.807], [4.001, 1.355, 30.802], [6.015, 2.823, 30.851], [6.011, 4.089, 28.747], [4.005, 5.492, 24.881], [4.004, 6.94, 26.847], [6.07, 8.293, 26.85], [6.001, 9.737, 24.865], [3.987, 5.458, 28.784], [4.007, 6.986, 30.737], [6.017, 8.501, 30.78], [6.089, 9.677, 28.732]]}, "run_times": ["r²SCAN+rVV10 relaxation of a strained layer in VASP, 2 runs (4 to 32 atoms): 65 to 2,551 s each on 16 vCPUs (AMD EPYC, Intel Xeon).", "r²SCAN and HSE06 levels of a strained layer in VASP, 2 runs (4 to 32 atoms): 246 to 1,386 s each on 16 vCPUs (AMD EPYC, Intel Xeon).", "r²SCAN levels of a strained layer, without and with spin–orbit coupling, in VASP, 2 runs (4 to 32 atoms): 62 to 752 s each on 16 vCPUs (AMD EPYC, Intel Xeon).", "r²SCAN relaxation of the superlattice in VASP (128 atoms): 6,305 s on 60 vCPUs (AMD EPYC)."]}